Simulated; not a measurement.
{"formula": "RhZnGe", "space_group": "I4/mmm", "property": "optical response and colour of a metal", "method": {"name": "r²SCAN", "program": "dft", "known_error": "In our tests on 21 metals, its reflectance near 633 nm missed the measured one by 4 percentage points in the median, but by 19 to 28 in copper, TiN and AuAl₂, and in an earlier test by 38 in VN."}, "notes": ["The spectrum is that of independent particles, without local fields or spin–orbit coupling. The free electrons' damping isn't calculated, but taken as 0.1 eV. The transitions between bands are smeared by 0.1 eV, and their lifetimes, which would smooth peaks and dips, are left out.", "A reflectance is a flat surface's at normal incidence, and the colour is that of its mirror reflection in daylight. They and ε are means over polarisations. The film is free-standing and has that mean ε, and the sunlight is AM1.5G. The sphere is far smaller than the wavelength, and a value for a range is a mean over photon energy.", "These are the figures of the magnetic order that is given, and can change much with that order. The plasma energy and colour can be far off if the moments are false.", "The lowest plasmon is taken as the first energy at which ε₁ rises through zero with an ε₂ under 2, or under 5 if that zero is sharp. The strongest peak of energy loss can lie far higher. Over 8 eV ε₁ often grazes zero, so the plasmon can be many eV wide, and another zero could have counted. Its energy hasn't been tested against measurement."], "caution": "The crystal's structure or ground state is in some doubt; see the notes after the results.", "values": {"unscreened_plasma_energy_of_free_electrons_eV": 3.44, "least_unscreened_plasma_energy_over_polarisations_eV": 2.06, "polarisation_of_plasmon_and_onset": "across c", "lowest_plasmon_eV": 18.51, "interband_onset_eV": null, "reflectance_percent": {"450 nm": 52, "550 nm": 53, "633 nm": 49, "650 nm": 48}, "permittivity_at_633_nm": {"ε1": 10, "ε2": 21}, "interband_ε2": {"0.5 eV": 45, "0.75 eV": 29, "1 eV": 21, "1.25 eV": 19, "1.5 eV": 17, "2 eV": 22, "3 eV": 15, "5 eV": 11}, "colour_CIELAB": {"L*": 77, "a*": -2, "b*": 0, "C*": 2}, "sunlight_absorbed_by_an_opaque_piece_percent": 48, "daylight_through_a_10_nm_film_percent": 20, "width_of_hyperbolic_range_eV": 0.0, "absorption_of_a_small_sphere_in_water_um2_per_um3": {"400 to 700 nm": 12, "700 to 1350 nm": 6.2}, "mean_interband_ε2_from_800_to_2500_nm": 24}, "structure": {"cell": {"a": 2.989, "c": 20.048}, "sites": [["Rh", "4e", 0, 0, 0.1288], ["Zn", "4e", 0, 0, 0.2889], ["Ge", "4e", 0, 0, 0.4389]], "relaxed_in": "r²SCAN", "starting_structure": "a calculated one from the Alexandria database"}, "ground_state": {"method": "r²SCAN", "program": "dft", "energy_above_hull_meV_per_atom": 83, "magnetic_order": "antiferromagnetic", "kind_of_order_is_decided_in_this_method": false}, "notes_on_the_results": {"notes": ["The free electrons' plasma energy is 3.44 eV (3.9 across c and 2.1 along c). The plasmon is given for light polarised across c, where the crystal conducts best. That polarisation's ε₁ first rises through zero at 1.28 eV, but with an ε₂ of 15 that is too damped to count as a plasmon. The lowest zero that is sharp, or has little loss, is the plasmon at 18.51 eV.", "Up to 8 eV, the mean ε₂ of the transitions between bands has a local peak of 24 at 2.1 eV. For light polarised across c, the ε₂ of the transitions between bands is already over 1 at 0.3 eV, the lowest energy that is looked at, so no onset is given. A clear window, in which it stays under 1 just above the plasmon, is looked for only where the plasmon lies under 5 eV.", "At 633 nm, by axis, ε is 9.6 + 16i across c and 12 + 32i along c. Depending on the polarisation, it reflects 44% across c and 57% along c, a contrast of 13 points.", "The absorption of a small sphere of it in water has no strong, clear peak between 0.5 and 5 eV, but rises to 40 μm² per μm³ by 5 eV. The sphere's plasmon needs ε₁ near −3.5 and a small ε₂.", "From 2.15 eV to 3.32 eV, ε₁ is negative for one polarisation and positive for another, and that is the widest of several such stretches. But to count as hyperbolic it has to be larger in size than ε₂ in both, and no such range is 0.05 eV wide. Within that stretch it comes nearest at 2.48 eV, where ε is 7.0 + 18i across c and −7.2 + 21i along c.", "The remaining notes are on the crystal's structure and ground state.", "The magnetic order is undecided, since the lowest states are too close to rank with confidence. Only some starts reach its moments, and DFT often gives such a metal moments that the real one lacks, so this one's may not be real."]}, "run_times": {"this_property": ["r²SCAN single point with independent-particle optics (12 atoms, 576 k-points, 288-point k-mesh for the optics, 163 bands, k·p interpolation between the k-points, spin-polarised): 86 s on 16 vCPUs (Intel Xeon)."]}}